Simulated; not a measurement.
{"formula": "NbFeGe", "space_group": "Amm2", "property": "altermagnetism and spin splitting", "method": {"name": "r²SCAN", "program": "dft", "known_error": "Its classing of a given order agreed with a second analysis for all 137 antiferromagnets in our tests, so it is as sure as the calculated order and structure."}, "notes": ["These values belong to the calculated collinear order, which may well not be the real one, and another order would have others.", "The remaining notes are on the crystal's structure and ground state.", "r²SCAN puts the magnetic metals Cr, Fe and Co too low in energy beside many of their compounds, so one that has been made can seem unstable, most of all where that element is among its competing phases.", "r²SCAN can give a metal moments that are too large, or that the real one lacks, and can choose the wrong order."], "structure": {"cell": {"a": 3.553, "b": 11.305, "c": 6.566}, "sites": [["Nb", "2a", 0, 0, 0], ["Nb", "4d", 0, 0.204, 0.3844], ["Fe", "2b", 0.5, 0, 0.3408], ["Fe", "4e", 0.5, 0.129, 0.714], ["Ge", "2a", 0, 0, 0.5929], ["Ge", "4e", 0.5, 0.1654, 0.0888]], "relaxed_in": "r²SCAN", "starting_structure": "a calculated one from the Materials Project"}, "values": {"is_altermagnet": false, "largest_spin_moment_within_a_sphere_μB": 2.47}, "ground_state": {"method": "r²SCAN", "program": "dft", "energy_above_hull_meV_per_atom": 19, "magnetic_order": "antiferromagnetic"}, "notes_on_the_results": {"notes": ["In the calculated order, spins are parallel out to 3.55 Å, and opposed in all of the Fe2–Fe2 pairs at 4.27 Å and in all of the Fe1–Fe2 pairs at 4.28 Å. An element's sites are numbered as they come in the structure. The real crystal's pattern can be another.", "It isn't an altermagnet, since a translation takes one spin's atoms to the other's, which makes the two spins' bands the same at every k-point. None of the orders that were searched is one.", "The remaining notes are on the crystal's structure and ground state.", "The crystal's structure is within 0.1 Å of space group P-62m.", "The crystal's relaxation began in space group Ima2 with 18 atoms in the primitive cell, and ended within 0.03 Å of the higher symmetry of space group Amm2.", "The crystal lies 19 meV per atom above another structure of this formula, one from our own calculations in space group P4/nmm."]}}